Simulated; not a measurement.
{"formula": "C5H14Cl2N2O3Pt", "space_group": "P-1", "property": "refractive index and optical absorption", "method": {"name": "r²SCAN+rVV10 by independent particles, moved to HSE06's gap, without excitons, local fields, phonons or spin–orbit coupling", "program": "dft", "known_error": "In our tests on three crystals of molecules or rare-gas atoms the refractive index was 6 to 9% too high, partly because their relaxed cells are denser than the measured ones."}, "notes": ["If p, d or f levels of Pt form a band edge, spin–orbit coupling mixes them, which can brighten a weak or forbidden transition, though not one that parity forbids.", "If this gap lies between the filled and the empty d levels of Pt, excitations within that shell can absorb light far below it.", "The onsets rest on HSE06's gap, which is too narrow in such crystals, and leave out excitons, which lower a real edge and so take back much of that error, or reverse it. In our two tests, that gap lay 0.3 and 0.4 eV above the measured edge of absorption.", "Coordinates of k are in the reciprocal axes of the conventional cell.", "The remaining notes are on the crystal's structure and ground state.", "In a crystal of molecules, the gap in r²SCAN+rVV10 was typically 35 to 45% narrower than by G₀W₀ in our tests.", "With spin–orbit coupling a gap in r²SCAN+rVV10 is usually too narrow, so it needn't be nearer the real one than the gap without."], "caution": "Some of these results are doubtful; see the notes after them.", "values": {"refractive_index_at_long_wavelengths": 1.73, "electronic_permittivity": 2.98, "refractive_index_at_589_nm": 1.75, "refractive_index_at_589_nm_by_polarisation": {"at 40° from c": 1.64, "at 23° from a": 1.78, "at 51° from c": 1.83}, "birefringence_at_long_wavelengths": 0.17, "birefringence_at_589_nm": 0.19, "abbe_number": 35, "onset_of_direct_absorption_at_1_per_μm_eV": 4.65, "onset_above_band_gap_eV": 0.62, "onset_of_direct_absorption_at_10_per_μm_eV": 5.05, "direct_absorption_at_589_nm_per_μm": 0, "efficiency_of_an_ideal_solar_cell_0.5_μm_thick_by_direct_absorption_percent": 0.0}, "structure": {"cell": {"a": 7.349, "b": 8.483, "c": 9.207, "alpha": 102.97, "beta": 101.68, "gamma": 99.53}, "sites": [["N", "2i", 0.156, 0.1573, 0.204], ["N", "2i", 0.1678, 0.8424, 0.961], ["H", "2i", 0.0788, 0.3464, 0.4542], ["H", "2i", 0.1144, 0.1082, 0.2884], ["H", "2i", 0.1273, 0.5396, 0.4079], ["H", "2i", 0.1434, 0.4631, 0.7671], ["H", "2i", 0.1621, 0.5345, 0.1271], ["H", "2i", 0.1994, 0.3473, 0.0158], ["H", "2i", 0.276, 0.6212, 0.7091], ["H", "2i", 0.3104, 0.4318, 0.4409], ["H", "2i", 0.3475, 0.6065, 0.8992], ["H", "2i", 0.3682, 0.463, 0.1914], ["H", "2i", 0.3772, 0.9852, 0.1108], ["H", "2i", 0.4078, 0.1834, 0.3425], ["H", "2i", 0.3875, 0.8008, 0.4567], ["H", "2i", 0.4123, 0.166, 0.5722], ["Pt", "1a", 0, 0, 0], ["Pt", "1b", 0, 0, 0.5], ["C", "2i", 0.1086, 0.3273, 0.2219], ["C", "2i", 0.1029, 0.707, 0.8524], ["C", "2i", 0.1584, 0.4166, 0.3923], ["C", "2i", 0.2174, 0.4236, 0.1325], ["C", "2i", 0.2238, 0.5915, 0.8054], ["O", "2i", 0.3543, 0.1672, 0.227], ["O", "2i", 0.3561, 0.877, 0.034], ["O", "2i", 0.4876, 0.2258, 0.5171], ["Cl", "2i", 0.1133, 0.8248, 0.3275], ["Cl", "2i", 0.2638, 1.0185, 0.6933]], "relaxed_in": "r²SCAN+rVV10", "starting_structure": "a measured one from the Crystallography Open Database"}, "ground_state": {"method": "r²SCAN+rVV10", "program": "dft", "energy_above_hull_meV_per_atom": 286, "magnetic_order": "none"}, "notes_on_the_results": {"notes": ["Every transition is moved up by 1.24 eV, which makes the least direct gap 4.07 eV, as in HSE06. The band gap in HSE06 is 4.03 eV, and without phonons nothing is absorbed between the two.", "The transition across r²SCAN+rVV10's least direct gap, at the zone-boundary point k = (0.5, −0.5, 0), is forbidden or nearly so: its Kane energy 2|p|²/m is under 0.01 eV. The first transition at that point whose mean Kane energy is 1 eV or more lies 2.51 eV higher.", "Direct absorption that is under 1 per μm, but can still matter in a thick piece, begins at the least direct gap of 4.07 eV.", "The polarisations' onsets lie close together: their spread, from where one reaches 1 per μm to where all do, is 0.05 eV.", "Up to 11 eV, the mean ε₂, smoothed by 0.1 eV, has peaks of 2.2 at 5.2 eV, 1.1 at 5.8 eV, 4.1 at 7.1 eV and 2.1 at 8.4 eV.", "Spin–orbit coupling, which is left out, narrows the least direct gap by 0.20 eV, and may move the onsets by as much."]}, "run_times": {"this_property": ["HSE06 single point with band energies (54 atoms, 18 k-points, bands at 6 k-points): 35 s on 32 vCPUs (Intel Xeon).", "r²SCAN+rVV10 single point with independent-particle optics (54 atoms, 36 k-points, 234 bands, k·p interpolation between the k-points): 63 s on 16 vCPUs (Intel Xeon).", "r²SCAN+rVV10 single point with independent-particle optics (54 atoms, 36 k-points, 1 k-point for the optics, 86 empty bands): 52 s on 16 vCPUs (Intel Xeon).", "Together these used 49 vCPU-minutes."]}}